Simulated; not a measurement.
{"formula": "Bi2Cu5B4O14", "space_group": "P-1", "property": "band gap", "method": {"name": "HSE06, without phonons or spin–orbit coupling, but for the values that name the coupling", "program": "dft", "known_error": "In our tests on nine magnetic oxides of copper, HSE06's gap was always wider than the measured one, by 1.4 eV on average."}, "notes": ["The least direct gap is taken within one spin.", "Excitations within a partly filled d shell can absorb light far below this gap.", "That is with the moments along c, and is only an estimate, since a magnet's band edges may be other states in the two methods.", "Coordinates of k are in the reciprocal axes of the conventional cell.", "The remaining notes are on the crystal's structure and ground state.", "r²SCAN binds monovalent Cu in oxides too weakly against divalent Cu and the metal, by about 0.1 eV for each Cu atom in our test against measurement. So it makes Cu₂O unstable against CuO and Cu, though the real one is stable.", "r²SCAN can choose the wrong magnetic order, or give one to a crystal that really has none."], "structure": {"cell": {"a": 3.524, "b": 9.124, "c": 10.13, "alpha": 68.03, "beta": 81.92, "gamma": 83.18}, "sites": [["Bi", "2i", 0.0102, 0.3551, 0.3274], ["Cu", "1a", 0, 0, 0], ["Cu", "1e", 0.5, 0.5, 0], ["Cu", "1f", 0.5, 0, 0.5], ["Cu", "2i", 0.4495, 0.8217, 0.8476], ["B", "2i", 0.0124, 0.8663, 0.3087], ["B", "2i", 0.3671, 0.7053, 0.1684], ["O", "2i", 0.0662, 0.1272, 0.5585], ["O", "2i", 0.1025, 0.0116, 0.8086], ["O", "2i", 0.1453, 0.3431, 0.118], ["O", "2i", 0.2149, 0.7298, 0.294], ["O", "2i", 0.3875, 0.8276, 0.0399], ["O", "2i", 0.4428, 0.8032, 0.6648], ["O", "2i", 0.4902, 0.5534, 0.178]], "relaxed_in": "r²SCAN", "starting_structure": "a calculated one from the Materials Project"}, "values": {"band_gap_eV": 3.65, "gap_type": "indirect", "valence_top_at": "zone-boundary point k = (0.5, 0, 0.5)", "conduction_bottom_at": "Γ", "least_direct_gap_eV": 3.69, "least_direct_gap_at": "zone-boundary point k = (0, 0.5, 0)", "band_gap_with_spin_orbit_eV": 3.58, "sizes_of_the_largest_moments_within_atomic_spheres_μB": {"Cu": 0.76, "O": 0.14}}, "ground_state": {"method": "r²SCAN", "program": "dft", "energy_above_hull_meV_per_atom": 28, "band_gap_eV": 1.48, "band_gap_with_spin_orbit_eV": 1.41, "magnetic_order": "ferrimagnetic"}, "notes_on_the_results": {"notes": ["Both edges belong to the minority spin.", "The gap with spin–orbit coupling is HSE06's, less the 0.07 eV that the coupling takes from the gap in r²SCAN on this structure."]}, "run_times": {"this_property": ["HSE06 single point with band energies (25 atoms, 30 k-points, bands at 9 k-points, spin-polarised): 81 s on 16 vCPUs (AMD EPYC)."]}}